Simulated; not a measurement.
{"formula": "C12H12Cl4N10Zn", "space_group": "P-1", "property": "orbital make-up of the electronic states", "method": {"name": "r²SCAN+rVV10, with Löwdin's projections of the states", "program": "our DFT code", "known_error": "In our tests on 61 crystals, our DFT code and VASP agreed within 0.05 eV on a centre and 1 point on a share nine times in ten, but another choice of orbitals often changes a share by 10 to 60% of itself, and typically moves a centre by 0.1 eV, or by 0.3 for an early metal's d and 0.7 for a metal's p."}, "notes": ["Our DFT code projects the states on free atoms' orbitals, made orthogonal by Löwdin's method, and our own script averages over energy, so counts and shares are approximate.", "A shell's centre is the mean energy of the middle 80% of its filled states, over all its element's atoms, and its marks are the means around their 10% and 90% points. Its count includes its share of the bonds, so a formally empty shell has one too.", "In our tests against measurement (in arXiv:1505.05245 and arXiv:2007.11150), r²SCAN put the d states of Zn and Cd 1.6 to 3.2 eV too high.", "Energies are from the valence-band top, and states are counted down to −12 eV, or −17 for Zn 3d. A shell may have gaps between its marks, so its centre is a mean and needn't be a level. Weight in a distant band can pull a mark far out, and the centre too.", "The shares of the highest filled and the lowest empty state are means over any states that are degenerate with them. Those within 0.3 eV can differ, since a flatter band nearby can outweigh that state.", "The rest of the states lies in shells that aren't named, such as most elements' outer s, or in no orbital, as between the atoms. Most metals' empty p shells aren't projected on, so their neighbours' counts and shares take in part of that weight.", "The remaining notes are on the crystal's structure and ground state.", "In a crystal of molecules, the gap in r²SCAN+rVV10 was typically 35 to 45% narrower than by G₀W₀ in our tests."], "caution": "Some of these results are doubtful; see the notes after them.", "values": {"filled_shells": {"Zn 3d": {"electrons_per_atom": 10.0, "centre_eV": -4.47, "lower_mark_eV": -4.6, "upper_mark_eV": -3.2}, "C 2p": {"electrons_per_atom": 2.7, "centre_eV": -5.12, "lower_mark_eV": -10.5, "upper_mark_eV": -1.3}, "N 2p": {"electrons_per_atom": 3.3, "centre_eV": -4.95, "lower_mark_eV": -10.6, "upper_mark_eV": -1.3}, "H 1s": {"electrons_per_atom": 0.6, "centre_eV": -6.24, "lower_mark_eV": -10.8, "upper_mark_eV": -3.4}, "Cl 3p": {"electrons_per_atom": 5.7, "centre_eV": -0.83, "lower_mark_eV": -2.8, "upper_mark_eV": -0.1}}, "shares_within_0.3_eV_of_the_valence_band_top_percent": {"Cl 3p": 85, "C 2p": 6, "Zn 3d": 4, "N 2p": 4, "the rest": 1}, "shares_within_0.3_eV_of_the_conduction_band_bottom_percent": {"C 2p": 61, "N 2p": 35, "the rest": 3}, "shares_of_the_highest_filled_state_percent": {"Cl 3p": 81, "C 2p": 10, "N 2p": 5, "Zn 3d": 4, "the rest": 1}, "shares_of_the_lowest_empty_state_percent": {"C 2p": 61, "N 2p": 34, "the rest": 4}}, "structure": {"cell": {"a": 8.978, "b": 10.585, "c": 11.011, "alpha": 104.32, "beta": 99.85, "gamma": 107.61}, "sites": [["Zn", "2i", 0.2373, 0.2408, 0.2484], ["C", "2i", 0.006, 0.671, 0.3504], ["C", "2i", 0.0182, 0.5486, 0.2808], ["C", "2i", 0.0861, 0.7946, 0.328], ["C", "2i", 0.1739, 0.7937, 0.2354], ["C", "2i", 0.1811, 0.6678, 0.1669], ["C", "2i", 0.1933, 0.082, 0.8526], ["C", "2i", 0.2643, 0.6498, 0.066], ["C", "2i", 0.2551, 0.2049, 0.8254], ["C", "2i", 0.295, 0.9642, 0.6945], ["C", "2i", 0.3018, 0.8293, 0.6323], ["C", "2i", 0.3368, 0.2056, 0.7289], ["C", "2i", 0.3574, 0.0845, 0.6626], ["N", "2i", 0.1043, 0.5507, 0.1929], ["N", "2i", 0.2158, 0.9677, 0.7882], ["N", "2i", 0.221, 0.7132, 0.6584], ["N", "2i", 0.2515, 0.5226, 0.9913], ["N", "2i", 0.2528, 0.6111, 0.5872], ["N", "2i", 0.3401, 0.5457, 0.9108], ["N", "2i", 0.3501, 0.6677, 0.5225], ["N", "2i", 0.3593, 0.7532, 0.0344], ["N", "2i", 0.3842, 0.8028, 0.5456], ["N", "2i", 0.4019, 0.6829, 0.939], ["H", "2i", 0.0384, 0.5528, 0.7089], ["H", "2i", 0.065, 0.3307, 0.5794], ["H", "2i", 0.0797, 0.8929, 0.3817], ["H", "2i", 0.111, 0.4569, 0.1437], ["H", "2i", 0.1254, 0.0708, 0.9239], ["H", "2i", 0.1633, 0.8774, 0.8089], ["H", "2i", 0.2347, 0.8881, 0.2145], ["H", "2i", 0.2376, 0.2972, 0.8789], ["H", "2i", 0.3906, 0.6065, 0.4564], ["H", "2i", 0.3836, 0.3009, 0.7049], ["H", "2i", 0.4186, 0.0823, 0.5859], ["H", "2i", 0.4795, 0.7344, 0.8922], ["Cl", "2i", 0.018, 0.2258, 0.094], ["Cl", "2i", 0.1587, 0.172, 0.4104], ["Cl", "2i", 0.3613, 0.1039, 0.1492], ["Cl", "2i", 0.4137, 0.4645, 0.3022]], "relaxed_in": "r²SCAN+rVV10", "starting_structure": "a measured one from the Crystallography Open Database"}, "ground_state": {"method": "r²SCAN+rVV10", "program": "our DFT code", "energy_above_hull_meV_per_atom": 266, "magnetic_order": "none"}, "notes_on_the_results": {"notes": ["What a shell has below the lowest energy that is counted, as in the 2s bands of N, O and F, is left out, so its count can be short. That limit may run through a band here, so the marks and centres of C 2p, N 2p and H 1s may depend on it.", "The remaining notes are on the crystal's structure and ground state.", "Its volume ends 6% smaller than in the measured structure from which it began. The calculation leaves out thermal and zero-point expansion."]}, "run_times": {"this_property": ["Our DFT code, r²SCAN+rVV10 single point with density of states (78 atoms, 3×3×3 k-mesh, 252-point k-mesh for the density of states): 7.8 min on 16 vCPUs (Intel Xeon)."]}}